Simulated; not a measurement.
{"property": "XPS core-level shifts at a defect", "host": "germanium", "formula": "Ge", "space_group": "Fd-3m", "defect": "As on a site of Ge next to P on a site of Ge", "symbol": "As_Ge–P_Ge(0)", "charge": 0, "series": ["Core-level shifts of As in germanium", "Core-level shifts of P in germanium", "Core-level shifts of the host's atoms around a guest on a site of Ge next to P on a site of Ge in germanium"], "method": "Every value is calculated by DFT, and not measured, in the plane-wave PAW program VASP 6.6.1. The cell has 216 sites, on the measured lattice (at 298 K, doi:10.1107/S0021889875010965), with one mean-value k-point, a cutoff of 410 eV, a finer grid for the density than usual and the PAW files As_GW, Ge_GW and P_GW. The Ge that gets a hole has Ge_d_GW instead, whose d shell is in the valence, both with the hole and without, but not in the relaxation or the table of atoms. The start is the lowest state of this charge in an earlier search of many sites, shapes and spins, in r²SCAN and HSE06. Its relaxation is in the meta-GGA r²SCAN, as a closed shell. That state's bonds, charges and core levels are used to choose at most three atoms, within 5.5 Å of the defect. On that structure, r²SCAN, the screened hybrid HSE06 and the GGA PBEsol give each one's binding energy as the difference of two total energies (ΔSCF), without and with a whole core hole. Its electron leaves the cell, the valence electrons relax, and the atoms and the other core electrons are held. The hole has no spin, and there is no spin–orbit coupling. Such an energy holds a constant of the PAW file, so only its shift is given, from a reference in the same supercell. Our own code aligns each cell with the perfect one by its far atoms' core levels, and takes out the potential of a charged defect's images, as Kumagai and Oba's point charges (Phys. Rev. B 89, 195205) in the crystal's calculated static permittivity. Bader charges are from critic2, with the smooth valence density summed in the whole density's basins, so they can differ from all-electron ones. The warm-ups start from neutral atoms' density, which in a charged cell draws a harmless warning from VASP's mixer (BRMIX).", "definitions": "A positive shift is to a higher binding energy. It's that between two peaks of one sample, with one Fermi level, in the limit of few defects. A defect that moves the Fermi level also moves all the peaks together, which isn't counted. A charged defect's own potential is counted, with no screening by free carriers or by a nearby defect of the other sign. The initial-state part is from the Kohn–Sham core level in the ground state, and the screening part is the rest, which is negative where the electrons screen the hole better than at the reference. The final state is the one that an SCF with a closed shell reached, and there are no satellites, widths or intensities. Few atoms lie beside a dilute defect, so a shift doesn't show that its peak could be seen. A small v is a vacancy.", "lab_check": "This method missed its lab check, whose mark was a mean miss of 25%. On 36 shifts of a host's atom with one or two known bonds changed, r²SCAN's mean miss was 0.63 eV, or 56% of the measured shifts' mean size (59% in HSE06 and 52% in PBEsol). Of the 34 that were measured at 0.3 eV or more, it gave 33 the right sign and 1 almost no shift, but it gave the smaller shift of Si–H in silicon the wrong sign. All are lines of O, C, Si, Ge or As, so no metal's line was checked, and none was measured at a lone defect in a bulk crystal. They are of the same bond at a surface, at an interface or in a film, where its strain, screening and charge differ. Our shift was too large in 13 of the 14 where our defect was charged (mostly O–H), and too small in 15 of the 22 where it was neutral. On 6 shifts between two forms of a guest, mostly in heavily doped or implanted samples, r²SCAN's mean miss was 2.55 eV (89%), with every sign right. Most of that miss is from two shifts in SiO₂ between forms of opposite charge, which it made about 2.5 times too large.", "known_error": "In our tests in r²SCAN, a cell about twice as large moved 35 shifts at 16 charged defects by a mean 0.02 eV (1.5% of their mean size) and at most 0.08, and 12 shifts at 6 neutral ones by a mean 0.04 eV (6%) and at most 0.15, at a deep defect in silicon. A cutoff of 600 eV with harder PAW files for the light elements moved 20 shifts by a mean 0.01 eV (0.7%). Like atoms' core levels in the perfect cells differ by up to 0.04 eV, and mostly by under 0.01, so a shift of under 0.1 eV means little. Searching 61 defects again, with three times the random moves, found a lower state at 7 of their 183 stable charges (4%).", "notes": ["With one k-point, atoms that should be alike beside a deep defect in silicon can differ in their places and shifts, and the most shifted of them is the one given. This host's narrow gap probably gives it the same error.", "This PAW file for As freezes the shallow 3d shell that holds the hole, which can put its shifts off, above all beside O or F. ", "In our tests on a few gas molecules, the frozen core of this PAW file for P made P 2p shifts about 8% larger than all-electron ΔSCF's in PySCF."], "lines": [{"line": "As 3d", "atom": "As1", "which": "the defect's own As", "neighbours_in_r²SCAN": "3 Ge at 2.47 Å", "Bader_charge_in_r²SCAN_e": -0.32, "against": "the line of As_Ge(+1) in the same crystal", "note": "With the hole in the reference the lowest empty level lies only 0.17 eV in PBEsol above the highest filled one, at this k-point. So some charge may have fallen towards that hole, or another final state may lie close by, and this shift is less sure.", "shift_eV": {"r²SCAN": -0.99, "HSE06": -0.99, "PBEsol": -0.89}, "agreement_between_methods": "The three methods agree on the sign. They span 0.10 eV, or 10% of their mean size.", "parts_in_r²SCAN_eV": {"initial_state": -1.06, "screening": 0.07}, "alignment_and_images_included_in_r²SCAN_eV": -0.15, "reference_sites_in_r²SCAN": [{"neighbours": "4 Ge at 2.49 to 2.50 Å", "Bader_charge_e": -0.42}]}, {"line": "P 2p", "atom": "P2", "which": "the defect's own P", "neighbours_in_r²SCAN": "3 Ge at 2.33 to 2.34 Å", "Bader_charge_in_r²SCAN_e": -0.62, "against": "the line of P_Ge(+1) in the same crystal", "note": "With the hole in the reference the lowest empty level lies only 0.19 eV in PBEsol above the highest filled one, at this k-point. So some charge may have fallen towards that hole, or another final state may lie close by, and this shift is less sure.", "shift_eV": {"r²SCAN": -1.49, "HSE06": -1.51, "PBEsol": -1.3}, "agreement_between_methods": "The three methods agree on the sign. They span 0.21 eV, or 15% of their mean size.", "parts_in_r²SCAN_eV": {"initial_state": -1.46, "screening": -0.03}, "alignment_and_images_included_in_r²SCAN_eV": -0.15, "reference_sites_in_r²SCAN": [{"neighbours": "4 Ge at 2.42 Å", "Bader_charge_e": -0.59}]}, {"line": "Ge 2p", "atom": "Ge4", "which": "the Ge whose bonds the defect changes most, or one of several such, which is on or near a site of its own, 2.3 Å from the nearest part of the defect", "neighbours_in_r²SCAN": "1 P at 2.33 Å and 3 Ge at 2.44 to 2.46 Å", "Bader_charge_in_r²SCAN_e": 0.18, "against": "the line of Ge in the perfect crystal", "shift_eV": {"r²SCAN": 0.13, "HSE06": 0.14, "PBEsol": 0.12}, "agreement_between_methods": "The three methods agree on the sign. They span 0.02 eV, or 15% of their mean size.", "parts_in_r²SCAN_eV": {"initial_state": 0.12, "screening": 0.01}, "alignment_and_images_included_in_r²SCAN_eV": 0.01, "reference_sites_in_r²SCAN": [{"neighbours": "4 Ge at 2.45 Å", "Bader_charge_e": 0.0}]}], "structure_in_r²SCAN": {"shape": "One As lies on a 4-fold site of Ge, with 3 Ge at 2.47 Å. One P lies between the sites, with 3 Ge at 2.33 to 2.34 Å. A 4-fold site of Ge is empty, 2.28 Å from the As and 1.10 Å from the P. Those two atoms are 3.38 Å apart.", "largest_force_eV_per_Å": 0.03, "triplet_above_the_closed_shell_at_this_structure_and_k_point_eV": 0.69, "nearest_and_most_shifted_atoms": {"columns": "atom, x, y and z (Å from the defect's middle), Bader charge (e), and initial-state shift (eV; As 3d, Ge 2p and P 2p) from its own site in the perfect crystal, or for one of the defect's own atoms from its reference. The initial-state shifts of Ge are rough here, with the d shell frozen, which has moved them by up to 0.6 eV, or more than their size", "rows": ["As1 1.095 -1.088 1.088 -0.32 -1.06", "P2 -0.868 0.862 -0.862 -0.62 -1.46", "Ge3 -1.675 -1.170 -1.676 +0.18 +0.11", "Ge4 -1.675 1.676 1.170 +0.18 +0.11", "Ge5 1.169 1.672 -1.671 +0.17 +0.11", "Ge6 2.604 0.140 2.606 +0.10 +0.15", "Ge7 2.603 -2.606 -0.141 +0.10 +0.15", "Ge8 -0.145 -2.601 2.601 +0.10 +0.16", "Ge9 -3.098 3.101 -0.216 +0.03 -0.14", "Ge10 -3.098 0.216 -3.100 +0.03 -0.14", "Ge11 -0.214 3.099 -3.099 +0.03 -0.13", "Ge12 -4.461 1.651 -1.650 +0.01 -0.03", "Ge13 -1.648 1.654 -4.466 +0.01 -0.04", "Ge14 -1.649 4.467 -1.654 +0.01 -0.04", "Ge15 4.003 1.604 1.205 +0.00 +0.03", "Ge16 4.003 -1.204 -1.605 +0.00 +0.03"]}, "references": {"As_Ge(+1)": "One As lies on a 4-fold site of Ge, with 4 Ge at 2.49 to 2.50 Å.", "P_Ge(+1)": "One P lies on a 4-fold site of Ge, with 4 Ge at 2.42 Å."}, "primitive_cell_Å": ["0.0000 2.8289 -2.8289", "-2.8285 -2.8288 0.0000", "0.0000 2.8289 2.8289"], "supercell_matrix": [[3, 6, 3], [3, 0, 3], [3, 0, -3]], "nearest_image_Å": 17}, "run_times": ["r²SCAN relaxation in VASP, with core levels and a triplet's single point, 3 runs (216 atoms): 1,242 to 3,165 s each on 16 vCPUs (AMD EPYC).", "r²SCAN relaxation of the perfect cell in VASP, with core levels (216 atoms): 403 s on 16 vCPUs (AMD EPYC).", "r²SCAN single point in VASP, and its Bader charges in critic2, 4 runs (216 atoms): 732 to 1,223 s each on 16 vCPUs (AMD EPYC, Intel Xeon).", "r²SCAN single points without a core hole and with each, in VASP, from a semilocal warm-up, 5 runs (216 atoms): 648 to 1,318 s each on 16 vCPUs (AMD EPYC).", "HSE06 single point without a core hole, in VASP, from a semilocal warm-up, 6 runs (216 atoms): 1,335 to 3,089 s each on 16 vCPUs (AMD EPYC, Intel Xeon).", "HSE06 single point with a core hole, in VASP, from a semilocal warm-up, 6 runs (216 atoms): 1,588 to 2,311 s each on 16 vCPUs (AMD EPYC, Intel Xeon).", "PBEsol single points without a core hole and with each, in VASP, from a semilocal warm-up, 5 runs (216 atoms): 379 to 628 s each on 16 vCPUs (AMD EPYC, Intel Xeon).", "PBEsol single point without a core hole, in VASP, from a semilocal warm-up (216 atoms): 180 s on 16 vCPUs (AMD EPYC)."]}